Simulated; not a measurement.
{"formula": "Sr(NO3)2", "space_group": "Pa-3", "property": "the elastic constants, and the bulk, shear and Young's moduli", "method": {"name": "small strains, starting from the crystal as relaxed in r²SCAN+D3", "program": "our DFT code", "run_in": "r²SCAN+D3", "as_run": ["Our DFT code strained the relaxed crystal, in r²SCAN+D3."], "in_general": "The cell is strained slightly along each independent direction, its atoms are relaxed, and the elastic constants are read from the stresses, in the ground state's own method and magnetic order. The moduli are Hill's means for a dense polycrystal at 0 K. They say how a perfect crystal gives at first, and nothing of when it yields or breaks. Our DFT code, VASP or ABINIT gives the forces and stresses, and our own scripts fit the constants to them. Outside our DFT code they also relax the atoms, and they correct VASP's stress for its cutoff."}, "notes": ["Our DFT code strained the relaxed crystal, in r²SCAN+D3."], "values": {"bulk_modulus_in_GPa": 39, "shear_modulus_in_GPa": 15, "Young's_modulus_in_GPa": 39}, "structure": {"cell": {"a": 7.727}, "sites": [["Sr", "4a", 0, 0, 0], ["N", "8c", 0.3421, 0.3421, 0.3421], ["O", "24d", 0.0258, 0.7288, 0.7809]], "relaxed_in": "r²SCAN+D3", "starting_structure": "a measured one from the Crystallography Open Database"}, "notes_on_the_results": {"notes": ["Elastic constants in GPa (atoms relaxed under strains of about 1%): C₁₁ = 51.1, C₁₂ = 33.4, C₄₄ = 20.8.", "A polycrystal, by Hill's mean: bulk modulus 39.3 GPa, shear modulus 14.8 GPa, Young's modulus 39.3 GPa, Poisson's ratio 0.33."]}, "run_times": {"this_calculation": ["Our DFT code, r²SCAN+D3 relaxation in a fixed cell for the elastic constants, 3 runs (36 atoms, 54 k-points): from 15 s (3 steps) to 1.8 min (7 steps) on 16 vCPUs, summing to 3.1 min."]}}